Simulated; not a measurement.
{"formula": "MgSc2S4", "space_group": "Fd-3m", "property": "electric field gradients and quadrupole couplings", "method": {"name": "r²SCAN", "program": "dft", "known_error": "In our tests on 74 crystals, 83 quadrupole couplings of various elements lay typically 10% from the measured ones, and within 25% four times in five, though small ones can be far off."}, "notes": ["The gradients are for atoms at rest. Vzz is the tensor's principal value of largest size. A coupling is the size of eQVzz/h, for the isotope's tabulated quadrupole moment Q (Stone, IAEA, INDC(NDS)-0833, 2021).", "The remaining notes are on the crystal's structure and ground state.", "The gap in r²SCAN is typically 20 to 30% too narrow, by our tests."], "structure": {"origin_choice": 2, "cell": {"a": 10.663}, "sites": [["Mg", "8a", 0.125, 0.125, 0.125], ["Sc", "16d", 0.5, 0.5, 0.5], ["S", "32e", 0.2577, 0.2577, 0.2577]], "relaxed_in": "r²SCAN", "starting_structure": "a measured one from the Crystallography Open Database"}, "values": {"sites": {"Mg": {"Vzz_1e21_V_per_m2": 0.0}, "Sc": {"Vzz_1e21_V_per_m2": 0.03, "asymmetry": 0.0, "Vzz_axis": "along ⟨111⟩", "isotope": "45Sc", "quadrupole_coupling_size_MHz": 0.158, "highest_NQR_line_MHz": 0.034}, "S": {"Vzz_1e21_V_per_m2": 1.68, "asymmetry": 0.0, "isotope": "33S", "quadrupole_coupling_size_MHz": 2.82, "highest_NQR_line_MHz": 1.41}}}, "ground_state": {"method": "r²SCAN", "program": "dft", "energy_above_hull_meV_per_atom": 0, "magnetic_order": "none"}, "run_times": {"this_property": ["r²SCAN single point with electric field gradients (14 atoms, 5×5×5 k-mesh): 3 s on 4 vCPUs (AMD EPYC)."]}}